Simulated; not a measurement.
{"formula": "CoTi2O2(PO4)2", "space_group": "P2_1/c", "property": "band gap", "method": {"name": "HSE06, without phonons or spin–orbit coupling", "program": "dft", "known_error": "In our tests on 44 magnetic insulators of 3d metals, HSE06 missed the measured gap, mostly an edge of absorption, by 0.7 eV on average, and was usually too wide."}, "notes": ["The least direct gap is taken within one spin.", "Excitations within a partly filled d shell can absorb light far below this gap.", "The remaining notes are on the crystal's structure and ground state.", "r²SCAN+U can choose the wrong magnetic order, or give one to a crystal that really has none."], "caution": "The crystal's structure or ground state is in some doubt; see the notes after the results.", "values": {"band_gap_eV": 4.03, "gap_type": "between opposite spins", "valence_top_at": "Γ", "conduction_bottom_at": "Γ", "least_direct_gap_eV": 4.05, "least_direct_gap_at": "Γ", "sizes_of_the_largest_moments_within_atomic_spheres_μB": {"Co": 2.64}}, "structure": {"cell": {"a": 7.364, "b": 7.393, "c": 7.298, "beta": 119.11}, "sites": [["Co", "2a", 0, 0, 0], ["Ti", "4e", 0.267, 0.2231, 0.791], ["P", "4e", 0.2463, 0.6239, 0.9963], ["O", "4e", 0.0574, 0.7495, 0.4081], ["O", "4e", 0.2235, 0.0027, 0.3182], ["O", "4e", 0.2327, 0.1629, 1.0039], ["O", "4e", 0.2576, 0.5111, 0.1775], ["O", "4e", 0.4411, 0.7401, 0.0746]], "relaxed_in": "r²SCAN+U (U = 2.3 eV on Co and 1.4 eV on Ti)", "starting_structure": "a calculated one from the Materials Project"}, "ground_state": {"method": "r²SCAN+U", "program": "dft", "energy_above_hull_meV_per_atom": 0, "band_gap_eV": 3.12, "magnetic_order": "ferromagnetic", "kind_of_order_is_decided_in_this_method": false}, "notes_on_the_results": {"notes": ["The valence top is in the minority spin, and the conduction bottom in the other.", "The remaining notes are on the crystal's structure and ground state.", "The magnetic order is undecided, since the lowest states are too close to rank with confidence."]}, "run_times": {"this_property": ["HSE06 single point with band energies (30 atoms, 20 k-points, bands at 1 k-point, spin-polarised): 97 s on 16 vCPUs (AMD EPYC)."]}}